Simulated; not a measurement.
{"series": "On HfF₄(-111), one Hf atom takes 4 of an anionic ligand in exchange for the surface's halide", "what_changes": "the ligand", "about": "These values are gathered from the members' own records, and the series may have further members that aren't given here. A pair of members is compared in the methods that have both. The methods disagree on it if two put it in opposite orders, each by more than any stated margin, and it's otherwise too close to tell if one is within that margin. Signs are counted likewise. A percentage is null where the mean size is within the margin. Agreement between methods doesn't show that they're right.", "quantities": [{"quantity": "the energy to take up the last ligand from its acid, in eV", "methods_and_checks": ["A model of a step in thermal atomic layer etching. Materials and reagents are varied systematically, so this pair needn't be a known or workable etch. Each value is the energy of its equation's right side less the left, so a large positive one is a very unfavourable step. What isn't in square brackets is a gas. Each gas is the one written molecule, though some would condense or form dimers, as those of Al and Ga do strongly. Plane-wave PAW DFT, with no zero-point terms. Learned potentials proposed the structures, r²SCAN+rVV10 converged them, and any other method is a single point on those. RPBE has no dispersion term, so can put a state that dispersion binds, as it does a large adsorbed molecule, far too high. This sort missed our check against the temperatures at which chlorosilanes and TiCl₄ begin to etch fluoride powders, which tests only an order. Over 17 cases, the energy of an atom's whole removal from one flat face in r²SCAN+rVV10 put 28 of 38 like pairs (74%) in the measured order, where the mark was 75% and chance gives 50%. Those cases rest on seven slabs, and no other ligand or sort of surface was tested. With two or more ligands on the atom, one search alone can miss a far lower form. "], "members": [{"member": "CH₃", "note": "[Hf with 3 CH₃] + CH₄ → [Hf with 4 CH₃] + HF. With 3 CH₃, a form with a ligand on a neighbouring atom may lie lower. With 4 CH₃, a form with a ligand on a neighbouring atom may lie lower. With 4 CH₃, a ligand is mainly bonded to a neighbouring Hf atom. This slab ends otherwise than ZrF₄'s of the same face, with two terminal F on the site for one, so their difference isn't the element's.", "r²SCAN+rVV10": 3.27, "HSE06-D3(BJ)": 3.15, "rev-vdW-DF2": 3.12, "RPBE": 3.16, "ωB97M-V": 3.21}, {"member": "Cl", "note": "[Hf with 3 Cl] + HCl → [Hf with 4 Cl] + HF. With 4 Cl, 1 of the surface's own F has gone to a new site, and that state's energy includes this, on which the methods can differ much. By a learned potential, the surface with 4 Cl on its Hf atom and 4 F fewer is metastable by about 0.7 eV. This slab ends otherwise than ZrF₄'s of the same face, with two terminal F on the site for one, so their difference isn't the element's.", "r²SCAN+rVV10": 0.86, "HSE06-D3(BJ)": 0.74, "rev-vdW-DF2": 0.77, "RPBE": 0.94, "ωB97M-V": 0.76}, {"member": "C₂H₅", "note": "[Hf with 3 C₂H₅] + C₂H₆ → [Hf with 4 C₂H₅] + HF. With 3 C₂H₅, a form with a ligand on a neighbouring atom may lie lower. With 4 C₂H₅, a form with a ligand on a neighbouring atom may lie lower. With 4 C₂H₅, a ligand is mainly bonded to a neighbouring Hf atom. This slab ends otherwise than ZrF₄'s of the same face, with two terminal F on the site for one, so their difference isn't the element's.", "r²SCAN+rVV10": 3.22, "HSE06-D3(BJ)": 3.12, "rev-vdW-DF2": 3.1, "RPBE": 3.51, "ωB97M-V": 3.16}, {"member": "H", "note": "[Hf with 3 H] + H₂ → [Hf with 4 H] + HF. With 3 H, a form with a ligand on a neighbouring atom may lie lower. With 3 H, 1 H lies under the surface, and no way there was calculated. So that state's energy isn't that of binding on top. With 4 H, a form with a ligand on a neighbouring atom may lie lower. With 4 H, 2 H lie under the surface, and no way there was calculated. So that state's energy isn't that of binding on top. This slab ends otherwise than ZrF₄'s of the same face, with two terminal F on the site for one, so their difference isn't the element's.", "r²SCAN+rVV10": 2.09, "HSE06-D3(BJ)": 1.79, "rev-vdW-DF2": 1.91, "RPBE": 1.64, "ωB97M-V": 1.99}, {"member": "NMe₂", "note": "[Hf with 3 NMe₂] + HNMe₂ → [Hf with 4 NMe₂] + HF. NMe₂ is dimethylamide. By a learned potential, the surface with 3 NMe₂ on its Hf atom and 3 F fewer is metastable by about 0.6 eV. This slab ends otherwise than ZrF₄'s of the same face, with two terminal F on the site for one, so their difference isn't the element's.", "r²SCAN+rVV10": 2.29, "HSE06-D3(BJ)": 2.3, "rev-vdW-DF2": 2.34, "RPBE": 3.44, "ωB97M-V": 2.19}, {"member": "OCH₃", "note": "[Hf with 3 OCH₃] + CH₃OH → [Hf with 4 OCH₃] + HF. This slab ends otherwise than ZrF₄'s of the same face, with two terminal F on the site for one, so their difference isn't the element's.", "r²SCAN+rVV10": 0.45, "HSE06-D3(BJ)": 0.47, "rev-vdW-DF2": 0.44, "RPBE": 0.93, "ωB97M-V": 0.41}, {"member": "acac", "note": "[Hf with 3 acac] + Hacac → [Hf with 4 acac] + HF. With 4 acac, 1 of the surface's own F has gone to a new site, and that state's energy includes this, on which the methods can differ much. acac is acetylacetonate. By a learned potential, the surface with 4 acac on its Hf atom and 4 F fewer is metastable by about 0.7 eV. This slab ends otherwise than ZrF₄'s of the same face, with two terminal F on the site for one, so their difference isn't the element's. Its own record lists a doubt.", "r²SCAN+rVV10": 0.54, "HSE06-D3(BJ)": 0.69, "rev-vdW-DF2": 0.75, "RPBE": 2.16, "ωB97M-V": 0.35}, {"member": "hfac", "note": "[Hf with 3 hfac] + Hhfac → [Hf with 4 hfac] + HF. With 4 hfac, the Hf atom has moved 4.3 Å from its site, and is already partly removed. hfac is hexafluoroacetylacetonate. By a learned potential, the surface with 4 hfac on its Hf atom and 4 F fewer is metastable by about 1.0 eV. This slab ends otherwise than ZrF₄'s of the same face, with two terminal F on the site for one, so their difference isn't the element's.", "r²SCAN+rVV10": 1.58, "HSE06-D3(BJ)": 1.38, "rev-vdW-DF2": 1.08, "RPBE": -0.05, "ωB97M-V": 1.49}], "agreement": {"margin": 0.03, "all methods but RPBE": {"on_each_member's_sign": {"agree": 8, "disagree": 0}, "on_each_pair's_order": {"agree": 25, "disagree": 1, "too_close_to_tell": 2}}, "all methods": {"on_each_member's_sign": {"agree": 7, "disagree": 1}, "on_each_pair's_order": {"agree": 19, "disagree": 8, "too_close_to_tell": 1}}, "HSE06-D3(BJ) against r²SCAN+rVV10": {"on_each_member's_sign": {"agree": 8, "disagree": 0}, "on_each_pair's_order": {"agree": 27, "disagree": 0, "too_close_to_tell": 1}, "mean_difference": -0.0825, "mean_absolute_difference_as_percent_of_the_mean_size": 7.1, "mean_absolute_difference_in_changes_between_members_as_percent_of_their_mean_size": 12.3}, "rev-vdW-DF2 against r²SCAN+rVV10": {"on_each_member's_sign": {"agree": 8, "disagree": 0}, "on_each_pair's_order": {"agree": 26, "disagree": 0, "too_close_to_tell": 2}, "mean_difference": -0.0988, "mean_absolute_difference_as_percent_of_the_mean_size": 9.2, "mean_absolute_difference_in_changes_between_members_as_percent_of_their_mean_size": 17.3}, "ωB97M-V against r²SCAN+rVV10": {"on_each_member's_sign": {"agree": 8, "disagree": 0}, "on_each_pair's_order": {"agree": 27, "disagree": 1}, "mean_difference": -0.0925, "mean_absolute_difference_as_percent_of_the_mean_size": 5.2, "mean_absolute_difference_in_changes_between_members_as_percent_of_their_mean_size": 3.6}, "RPBE against r²SCAN+rVV10": {"on_each_member's_sign": {"agree": 7, "disagree": 1}, "on_each_pair's_order": {"agree": 20, "disagree": 7, "too_close_to_tell": 1}, "mean_difference": 0.179, "mean_absolute_difference_as_percent_of_the_mean_size": 40.6, "mean_absolute_difference_in_changes_between_members_as_percent_of_their_mean_size": 86.3}}}, {"quantity": "the energy for the atom to leave with its ligands, in eV", "methods_and_checks": ["A model of a step in thermal atomic layer etching. Materials and reagents are varied systematically, so this pair needn't be a known or workable etch. Each value is the energy of its equation's right side less the left, so a large positive one is a very unfavourable step. What isn't in square brackets is a gas. Each gas is the one written molecule, though some would condense or form dimers, as those of Al and Ga do strongly. Plane-wave PAW DFT, with no zero-point terms. Learned potentials proposed the structures, r²SCAN+rVV10 converged them, and any other method is a single point on those. RPBE has no dispersion term, so can put a state that dispersion binds, as it does a large adsorbed molecule, far too high. This sort missed our check against the temperatures at which chlorosilanes and TiCl₄ begin to etch fluoride powders, which tests only an order. Over 17 cases, the energy of an atom's whole removal from one flat face in r²SCAN+rVV10 put 28 of 38 like pairs (74%) in the measured order, where the mark was 75% and chance gives 50%. Those cases rest on seven slabs, and no other ligand or sort of surface was tested. With two or more ligands on the atom, one search alone can miss a far lower form. "], "members": [{"member": "CH₃", "note": "[Hf with 4 CH₃] → [vacancy] + Hf(CH₃)₄. With 4 CH₃, a form with a ligand on a neighbouring atom may lie lower. With 4 CH₃, a ligand is mainly bonded to a neighbouring Hf atom. This slab ends otherwise than ZrF₄'s of the same face, with two terminal F on the site for one, so their difference isn't the element's.", "HSE06-D3(BJ)": 1.57, "rev-vdW-DF2": 1.18, "ωB97M-V": 1.64}, {"member": "Cl", "note": "[Hf with 4 Cl] → [vacancy] + HfCl₄. With 4 Cl, 1 of the surface's own F has gone to a new site, and that state's energy includes this, on which the methods can differ much. By a learned potential, the surface with 4 Cl on its Hf atom and 4 F fewer is metastable by about 0.7 eV. This slab ends otherwise than ZrF₄'s of the same face, with two terminal F on the site for one, so their difference isn't the element's.", "r²SCAN+rVV10": 1.89, "HSE06-D3(BJ)": 1.89, "rev-vdW-DF2": 1.43, "RPBE": -0.17, "ωB97M-V": 1.97}, {"member": "C₂H₅", "note": "[Hf with 4 C₂H₅] → [vacancy] + Hf(C₂H₅)₄. With 4 C₂H₅, a form with a ligand on a neighbouring atom may lie lower. With 4 C₂H₅, a ligand is mainly bonded to a neighbouring Hf atom. This slab ends otherwise than ZrF₄'s of the same face, with two terminal F on the site for one, so their difference isn't the element's.", "r²SCAN+rVV10": 2.07, "HSE06-D3(BJ)": 1.99, "rev-vdW-DF2": 1.51, "RPBE": -0.73, "ωB97M-V": 2.08}, {"member": "H", "note": "[Hf with 4 H] → [vacancy] + HfH₄. With 4 H, a form with a ligand on a neighbouring atom may lie lower. With 4 H, 2 H lie under the surface, and no way there was calculated. So that state's energy isn't that of binding on top. This slab ends otherwise than ZrF₄'s of the same face, with two terminal F on the site for one, so their difference isn't the element's.", "r²SCAN+rVV10": 4.13, "HSE06-D3(BJ)": 4.2, "rev-vdW-DF2": 3.9, "RPBE": 3.07, "ωB97M-V": 3.85}, {"member": "NMe₂", "note": "[Hf with 4 NMe₂] → [vacancy] + Hf(NMe₂)₄. This slab ends otherwise than ZrF₄'s of the same face, with two terminal F on the site for one, so their difference isn't the element's.", "r²SCAN+rVV10": 2.65, "HSE06-D3(BJ)": 2.34, "rev-vdW-DF2": 1.78, "ωB97M-V": 2.75}, {"member": "OCH₃", "note": "[Hf with 4 OCH₃] → [vacancy] + Hf(OCH₃)₄. This slab ends otherwise than ZrF₄'s of the same face, with two terminal F on the site for one, so their difference isn't the element's.", "r²SCAN+rVV10": 3.82, "HSE06-D3(BJ)": 3.57, "rev-vdW-DF2": 3.17, "RPBE": 0.99, "ωB97M-V": 3.78}, {"member": "acac", "note": "[Hf with 4 acac] → [vacancy] + Hf(acac)₄. With 4 acac, 1 of the surface's own F has gone to a new site, and that state's energy includes this, on which the methods can differ much. By a learned potential, the surface with 4 acac on its Hf atom and 4 F fewer is metastable by about 0.7 eV. This slab ends otherwise than ZrF₄'s of the same face, with two terminal F on the site for one, so their difference isn't the element's. Its own record lists a doubt.", "r²SCAN+rVV10": 3.48, "HSE06-D3(BJ)": 3.11, "rev-vdW-DF2": 2.41, "RPBE": -2.06, "ωB97M-V": 3.52}, {"member": "hfac", "note": "[Hf with 4 hfac] → [vacancy] + Hf(hfac)₄. With 4 hfac, the Hf atom has moved 4.3 Å from its site, and is already partly removed. By a learned potential, the surface with 4 hfac on its Hf atom and 4 F fewer is metastable by about 1.0 eV. This slab ends otherwise than ZrF₄'s of the same face, with two terminal F on the site for one, so their difference isn't the element's.", "r²SCAN+rVV10": 1.58, "HSE06-D3(BJ)": 1.1, "rev-vdW-DF2": 0.91, "RPBE": -1.44, "ωB97M-V": 1.5}]}, {"quantity": "the energy of the whole removal from this site, in eV", "methods_and_checks": ["A model of a step in thermal atomic layer etching. Materials and reagents are varied systematically, so this pair needn't be a known or workable etch. Each value is the energy of its equation's right side less the left, so a large positive one is a very unfavourable step. What isn't in square brackets is a gas. Each gas is the one written molecule, though some would condense or form dimers, as those of Al and Ga do strongly. Plane-wave PAW DFT, with no zero-point terms. Learned potentials proposed the structures, r²SCAN+rVV10 converged them, and any other method is a single point on those. RPBE has no dispersion term, so can put a state that dispersion binds, as it does a large adsorbed molecule, far too high. This sort missed our check against the temperatures at which chlorosilanes and TiCl₄ begin to etch fluoride powders, which tests only an order. Over 17 cases, the energy of an atom's whole removal from one flat face in r²SCAN+rVV10 put 28 of 38 like pairs (74%) in the measured order, where the mark was 75% and chance gives 50%. Those cases rest on seven slabs, and no other ligand or sort of surface was tested. With two or more ligands on the atom, one search alone can miss a far lower form. "], "members": [{"member": "CH₃", "note": "[surface] + 4 CH₄ → [vacancy] + Hf(CH₃)₄ + 4 HF. This slab ends otherwise than ZrF₄'s of the same face, with two terminal F on the site for one, so their difference isn't the element's.", "r²SCAN+rVV10": 12.82, "HSE06-D3(BJ)": 12.14, "rev-vdW-DF2": 11.97, "RPBE": 10.72, "ωB97M-V": 12.53}, {"member": "Cl", "note": "[surface] + 4 HCl → [vacancy] + HfCl₄ + 4 HF. This slab ends otherwise than ZrF₄'s of the same face, with two terminal F on the site for one, so their difference isn't the element's.", "r²SCAN+rVV10": 3.72, "HSE06-D3(BJ)": 3.29, "rev-vdW-DF2": 3.18, "RPBE": 2.06, "ωB97M-V": 3.7}, {"member": "C₂H₅", "note": "[surface] + 4 C₂H₆ → [vacancy] + Hf(C₂H₅)₄ + 4 HF. This slab ends otherwise than ZrF₄'s of the same face, with two terminal F on the site for one, so their difference isn't the element's.", "r²SCAN+rVV10": 13.11, "HSE06-D3(BJ)": 12.48, "rev-vdW-DF2": 12.24, "RPBE": 11.3, "ωB97M-V": 12.9}, {"member": "H", "note": "[surface] + 4 H₂ → [vacancy] + HfH₄ + 4 HF. This slab ends otherwise than ZrF₄'s of the same face, with two terminal F on the site for one, so their difference isn't the element's.", "r²SCAN+rVV10": 12.59, "HSE06-D3(BJ)": 11.6, "rev-vdW-DF2": 11.76, "RPBE": 10.1, "ωB97M-V": 11.96}, {"member": "NMe₂", "note": "[surface] + 4 HNMe₂ → [vacancy] + Hf(NMe₂)₄ + 4 HF. This slab ends otherwise than ZrF₄'s of the same face, with two terminal F on the site for one, so their difference isn't the element's.", "r²SCAN+rVV10": 7.73, "HSE06-D3(BJ)": 7.3, "rev-vdW-DF2": 6.91, "RPBE": 6.37, "ωB97M-V": 7.67}, {"member": "OCH₃", "note": "[surface] + 4 CH₃OH → [vacancy] + Hf(OCH₃)₄ + 4 HF. This slab ends otherwise than ZrF₄'s of the same face, with two terminal F on the site for one, so their difference isn't the element's.", "r²SCAN+rVV10": 4.84, "HSE06-D3(BJ)": 4.5, "rev-vdW-DF2": 4.13, "RPBE": 3.26, "ωB97M-V": 4.73}, {"member": "acac", "note": "[surface] + 4 Hacac → [vacancy] + Hf(acac)₄ + 4 HF. This slab ends otherwise than ZrF₄'s of the same face, with two terminal F on the site for one, so their difference isn't the element's. Its own record lists a doubt.", "r²SCAN+rVV10": 2.92, "HSE06-D3(BJ)": 2.85, "rev-vdW-DF2": 2.7, "RPBE": 3.05, "ωB97M-V": 2.51}, {"member": "hfac", "note": "[surface] + 4 Hhfac → [vacancy] + Hf(hfac)₄ + 4 HF. This slab ends otherwise than ZrF₄'s of the same face, with two terminal F on the site for one, so their difference isn't the element's.", "r²SCAN+rVV10": 2.23, "HSE06-D3(BJ)": 2.27, "rev-vdW-DF2": 2.05, "RPBE": 2.47, "ωB97M-V": 1.98}], "agreement": {"margin": 0.03, "all methods but RPBE": {"on_each_member's_sign": {"agree": 8, "disagree": 0}, "on_each_pair's_order": {"agree": 28, "disagree": 0}}, "all methods": {"on_each_member's_sign": {"agree": 8, "disagree": 0}, "on_each_pair's_order": {"agree": 26, "disagree": 2}}, "HSE06-D3(BJ) against r²SCAN+rVV10": {"on_each_member's_sign": {"agree": 8, "disagree": 0}, "on_each_pair's_order": {"agree": 28, "disagree": 0}, "mean_difference": -0.441, "mean_absolute_difference_as_percent_of_the_mean_size": 6.0, "mean_absolute_difference_in_changes_between_members_as_percent_of_their_mean_size": 7.2}, "rev-vdW-DF2 against r²SCAN+rVV10": {"on_each_member's_sign": {"agree": 8, "disagree": 0}, "on_each_pair's_order": {"agree": 28, "disagree": 0}, "mean_difference": -0.627, "mean_absolute_difference_as_percent_of_the_mean_size": 8.4, "mean_absolute_difference_in_changes_between_members_as_percent_of_their_mean_size": 5.8}, "ωB97M-V against r²SCAN+rVV10": {"on_each_member's_sign": {"agree": 8, "disagree": 0}, "on_each_pair's_order": {"agree": 28, "disagree": 0}, "mean_difference": -0.247, "mean_absolute_difference_as_percent_of_the_mean_size": 3.3, "mean_absolute_difference_in_changes_between_members_as_percent_of_their_mean_size": 4.3}, "RPBE against r²SCAN+rVV10": {"on_each_member's_sign": {"agree": 8, "disagree": 0}, "on_each_pair's_order": {"agree": 26, "disagree": 2}, "mean_difference": -1.33, "mean_absolute_difference_as_percent_of_the_mean_size": 19.0, "mean_absolute_difference_in_changes_between_members_as_percent_of_their_mean_size": 20.4}}}, {"quantity": "the energy of the whole removal from the bulk crystal, in eV", "methods_and_checks": ["A model of a step in thermal atomic layer etching. Materials and reagents are varied systematically, so this pair needn't be a known or workable etch. Each value is the energy of its equation's right side less the left, so a large positive one is a very unfavourable step. What isn't in square brackets is a gas. Each gas is the one written molecule, though some would condense or form dimers, as those of Al and Ga do strongly. Plane-wave PAW DFT, with no zero-point terms. Learned potentials proposed the structures, r²SCAN+rVV10 converged them, and any other method is a single point on those. RPBE has no dispersion term, so can put a state that dispersion binds, as it does a large adsorbed molecule, far too high. This sort missed our check against the temperatures at which chlorosilanes and TiCl₄ begin to etch fluoride powders, which tests only an order. Over 17 cases, the energy of an atom's whole removal from one flat face in r²SCAN+rVV10 put 28 of 38 like pairs (74%) in the measured order, where the mark was 75% and chance gives 50%. Those cases rest on seven slabs, and no other ligand or sort of surface was tested. With two or more ligands on the atom, one search alone can miss a far lower form. "], "members": [{"member": "CH₃", "note": "[Hf's share of the crystal] + 4 CH₄ → Hf(CH₃)₄ + 4 HF.", "r²SCAN+rVV10": 12.58, "HSE06-D3(BJ)": 11.73, "rev-vdW-DF2": 11.59, "RPBE": 10.04, "ωB97M-V": 12.35}, {"member": "Cl", "note": "[Hf's share of the crystal] + 4 HCl → HfCl₄ + 4 HF.", "r²SCAN+rVV10": 3.49, "HSE06-D3(BJ)": 2.87, "rev-vdW-DF2": 2.81, "RPBE": 1.38, "ωB97M-V": 3.53}, {"member": "C₂H₅", "note": "[Hf's share of the crystal] + 4 C₂H₆ → Hf(C₂H₅)₄ + 4 HF.", "r²SCAN+rVV10": 12.88, "HSE06-D3(BJ)": 12.06, "rev-vdW-DF2": 11.87, "RPBE": 10.63, "ωB97M-V": 12.72}, {"member": "H", "note": "[Hf's share of the crystal] + 4 H₂ → HfH₄ + 4 HF.", "r²SCAN+rVV10": 12.35, "HSE06-D3(BJ)": 11.19, "rev-vdW-DF2": 11.39, "RPBE": 9.42, "ωB97M-V": 11.78}, {"member": "NMe₂", "note": "[Hf's share of the crystal] + 4 HNMe₂ → Hf(NMe₂)₄ + 4 HF.", "r²SCAN+rVV10": 7.5, "HSE06-D3(BJ)": 6.89, "rev-vdW-DF2": 6.54, "RPBE": 5.7, "ωB97M-V": 7.49}, {"member": "OCH₃", "note": "[Hf's share of the crystal] + 4 CH₃OH → Hf(OCH₃)₄ + 4 HF.", "r²SCAN+rVV10": 4.61, "HSE06-D3(BJ)": 4.08, "rev-vdW-DF2": 3.75, "RPBE": 2.59, "ωB97M-V": 4.55}, {"member": "acac", "note": "[Hf's share of the crystal] + 4 Hacac → Hf(acac)₄ + 4 HF. Its own record lists a doubt.", "r²SCAN+rVV10": 2.68, "HSE06-D3(BJ)": 2.44, "rev-vdW-DF2": 2.33, "RPBE": 2.37, "ωB97M-V": 2.33}, {"member": "hfac", "note": "[Hf's share of the crystal] + 4 Hhfac → Hf(hfac)₄ + 4 HF.", "r²SCAN+rVV10": 2.0, "HSE06-D3(BJ)": 1.85, "rev-vdW-DF2": 1.68, "RPBE": 1.79, "ωB97M-V": 1.8}], "agreement": {"margin": 0.03, "all methods but RPBE": {"on_each_member's_sign": {"agree": 8, "disagree": 0}, "on_each_pair's_order": {"agree": 28, "disagree": 0}}, "all methods": {"on_each_member's_sign": {"agree": 8, "disagree": 0}, "on_each_pair's_order": {"agree": 26, "disagree": 2}}, "HSE06-D3(BJ) against r²SCAN+rVV10": {"on_each_member's_sign": {"agree": 8, "disagree": 0}, "on_each_pair's_order": {"agree": 28, "disagree": 0}, "mean_difference": -0.623, "mean_absolute_difference_as_percent_of_the_mean_size": 8.6, "mean_absolute_difference_in_changes_between_members_as_percent_of_their_mean_size": 7.1}, "rev-vdW-DF2 against r²SCAN+rVV10": {"on_each_member's_sign": {"agree": 8, "disagree": 0}, "on_each_pair's_order": {"agree": 28, "disagree": 0}, "mean_difference": -0.766, "mean_absolute_difference_as_percent_of_the_mean_size": 10.6, "mean_absolute_difference_in_changes_between_members_as_percent_of_their_mean_size": 5.8}, "ωB97M-V against r²SCAN+rVV10": {"on_each_member's_sign": {"agree": 8, "disagree": 0}, "on_each_pair's_order": {"agree": 28, "disagree": 0}, "mean_difference": -0.193, "mean_absolute_difference_as_percent_of_the_mean_size": 2.8, "mean_absolute_difference_in_changes_between_members_as_percent_of_their_mean_size": 4.2}, "RPBE against r²SCAN+rVV10": {"on_each_member's_sign": {"agree": 8, "disagree": 0}, "on_each_pair's_order": {"agree": 26, "disagree": 2}, "mean_difference": -1.77, "mean_absolute_difference_as_percent_of_the_mean_size": 24.4, "mean_absolute_difference_in_changes_between_members_as_percent_of_their_mean_size": 20.4}}}]}